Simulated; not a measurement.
{"series": "Adatoms on bare Ge(100), with buckled dimers (p(2×2))", "what_changes": "the adatom", "about": "These values are gathered from the members' own records, and the series may have further members that aren't given here. A pair of members is compared in the methods that have both. The methods disagree on it if two put it in opposite orders, each by more than any stated margin, and it's otherwise too close to tell if one is within that margin. Signs are counted likewise. A percentage is null where the mean size is within the margin. Agreement between methods doesn't show that they're right.", "quantities": [{"quantity": "barrier for hopping, in any other direction, in eV"}, {"quantity": "adsorption energy, in eV", "methods_and_checks": ["Plane-wave PAW in the DFT code. Sites and paths were searched on a learned potential that was corrected to each member's first method, and were converged in every semilocal one, while any hybrid's values are single points. An adsorption energy is from the clean slab and the free atom, and is negative where the atom binds. Against 26 measured adsorption energies of metal atoms, nearly all on metals, r²SCAN+rVV10's median error is 26% (0.53 eV; always guessing the measured median gives 15%), and it binds too strongly in 21. That misses our mark of 10%."], "members": [{"member": "H", "note": "Its own record lists a doubt."}, {"member": "B", "note": "Its own record lists a doubt, and the adatom is only metastable on the surface. A rearranged structure has an adsorption energy of -4.50 eV in r²SCAN+rVV10."}, {"member": "N", "note": "Its own record lists a doubt, and the adatom is only metastable on the surface."}, {"member": "O", "note": "Its own record lists a doubt."}, {"member": "F", "note": "Its own record lists a doubt."}, {"member": "Na", "note": "Its own record lists a doubt."}, {"member": "Mg", "note": "Its own record lists a doubt."}, {"member": "Al", "note": "Its own record lists a doubt."}, {"member": "Si", "note": "Its own record lists a doubt, and the adatom is only metastable on the surface."}, {"member": "P", "note": "Its own record lists a doubt, and the adatom is only metastable on the surface. A rearranged structure has an adsorption energy of -3.55 eV in r²SCAN+rVV10."}, {"member": "S", "note": "Its own record lists a doubt."}, {"member": "Cl", "note": "Its own record lists a doubt."}, {"member": "Ti", "note": "Its own record lists a doubt, and the adatom is only metastable on the surface."}, {"member": "V", "note": "Its own record lists a doubt, and the adatom is only metastable on the surface. A rearranged structure has an adsorption energy of -4.60 eV in r²SCAN+rVV10."}, {"member": "Mn", "note": "Its own record lists a doubt, and the adatom is only metastable on the surface."}, {"member": "Fe", "note": "Its own record lists a doubt, and the adatom is only metastable on the surface. A rearranged structure has an adsorption energy of -4.16 eV in r²SCAN+rVV10."}, {"member": "Co", "note": "Its own record lists a doubt, and the adatom is only metastable on the surface. A rearranged structure has an adsorption energy of -4.41 eV in r²SCAN+rVV10."}, {"member": "Ni", "note": "Its own record lists a doubt, and the adatom is only metastable on the surface. A rearranged structure has an adsorption energy of -4.80 eV in r²SCAN+rVV10."}, {"member": "Cu", "note": "Its own record lists a doubt, and the adatom is only metastable on the surface. A rearranged structure has an adsorption energy of -3.45 eV in r²SCAN+rVV10."}, {"member": "Zn", "note": "Its own record lists a doubt."}, {"member": "Ga", "note": "Its own record lists a doubt."}, {"member": "Ge"}, {"member": "Zr", "note": "Its own record lists a doubt."}, {"member": "Nb", "note": "Its own record lists a doubt, and the adatom is only metastable on the surface. A rearranged structure has an adsorption energy of -6.13 eV in r²SCAN+rVV10."}, {"member": "Ru", "note": "Its own record lists a doubt, and the adatom is only metastable on the surface. A rearranged structure has an adsorption energy of -6.34 eV in r²SCAN+rVV10."}, {"member": "Rh", "note": "Its own record lists a doubt, and the adatom is only metastable on the surface. A rearranged structure has an adsorption energy of -5.99 eV in r²SCAN+rVV10."}, {"member": "Pd", "note": "Its own record lists a doubt, and the adatom is only metastable on the surface. A rearranged structure has an adsorption energy of -4.48 eV in r²SCAN+rVV10."}, {"member": "Ag", "note": "Its own record lists a doubt."}, {"member": "In", "note": "Its own record lists a doubt."}, {"member": "Sn", "note": "Its own record lists a doubt."}, {"member": "Sb", "note": "Its own record lists a doubt, and the adatom is only metastable on the surface. A rearranged structure has an adsorption energy of -2.90 eV in r²SCAN+rVV10."}, {"member": "Hf", "note": "Its own record lists a doubt, and the adatom is only metastable on the surface."}, {"member": "W", "note": "Its own record lists a doubt, and the adatom is only metastable on the surface. A rearranged structure has an adsorption energy of -6.44 eV in r²SCAN+rVV10."}, {"member": "Re", "note": "Its own record lists a doubt, and the adatom is only metastable on the surface. A rearranged structure has an adsorption energy of -6.31 eV in r²SCAN+rVV10."}, {"member": "Os", "note": "Its own record lists a doubt, and the adatom is only metastable on the surface. A rearranged structure has an adsorption energy of -7.43 eV in r²SCAN+rVV10."}, {"member": "Ir", "note": "Its own record lists a doubt, and the adatom is only metastable on the surface. A rearranged structure has an adsorption energy of -6.84 eV in r²SCAN+rVV10."}, {"member": "Pt", "note": "Its own record lists a doubt, and the adatom is only metastable on the surface. A rearranged structure has an adsorption energy of -5.71 eV in r²SCAN+rVV10."}, {"member": "Au", "note": "Its own record lists a doubt."}, {"member": "Pb", "note": "Its own record lists a doubt."}, {"member": "Bi", "note": "Its own record lists a doubt, and the adatom is only metastable on the surface. A rearranged structure has an adsorption energy of -2.57 eV in r²SCAN+rVV10."}], "agreement": {"margin": 0.02, "all methods": {"on_each_member's_sign": {"agree": 39, "disagree": 0}, "on_each_pair's_order": {"agree": 647, "disagree": 82, "too_close_to_tell": 12}}}}, {"quantity": "barrier for hopping, in the easiest direction, in eV"}]}